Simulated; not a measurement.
{"formula": "CuBSeS", "space_group": "I2_12_12_1", "property": "phonon spectrum", "method": {"name": "harmonic phonons by finite displacements in r²SCAN", "program": "The DFT code for the forces and phonopy 4.13 for the interpolation, with our own scripts for the force constants and sums", "known_error": "In our tests of r²SCAN on insulators without moments, the highest optical frequency at Γ, without any longitudinal shift, was typically 1.3% from the measured one (91 crystals) and the entropy at 298 K 1.2% (62), with nine in ten within about 6 and 4%, but one soft polar mode was 30% too low."}, "notes": ["The force constants are from frozen waves at 5 distinct wavevectors, on a superlattice that is at least 10 Å across.", "The LO–TO splitting is from Born charges and ε∞ found by perturbation theory with r²SCAN.", "The optical frequencies at Γ are without the shift of the longitudinal modes.", "The sums over the modes are given whether or not the crystal survives to each temperature, and leave out anharmonicity and thermal expansion.", "An instability between the calculated wavevectors could be missed, as could a weak one to a uniform strain.", "The Debye temperature is that of a Debye spectrum with the same mean frequency, and can lie far from the usual one, which rests on the sound waves.", "The dispersion's lines are in the reciprocal axes of the conventional cell, and run from Γ up to the wave that doubles the primitive cell. A point with * is interpolated, which is least sure for the lowest branches, and can make a real mode imaginary. At ζ = 0 the longitudinal modes have their shift for that direction.", "Wavevectors q are in the reciprocal axes of the conventional cell.", "The remaining notes are on the crystal's structure and ground state.", "r²SCAN puts Cu's and Ag's filled d levels too high, so such a compound's gap is typically 0.6 to 1.1 eV too narrow, and can close."], "values": {"has_imaginary_modes": false, "highest_frequency_cm-1": 682, "optical_frequencies_at_gamma_cm-1": [76, 98, 120, 145, 166, 179, 225, 234, 236, 267, 282, 306, 320, 353, 375, 528, 537, 548, 597, 609, 632], "highest_longitudinal_frequency_at_gamma_cm-1": 654, "frequencies_at_zone_boundary_cm-1": {"q = (1/2, 0, 1/2)": [76, 88, 100, 104, 121, 131, 167, 167, 191, 200, 224, 234, 254, 266, 294, 308, 362, 365, 528, 533, 581, 607, 613, 642], "q = (0, 1/2, 1/2)": [76, 85, 105, 106, 121, 125, 150, 177, 189, 200, 217, 236, 257, 258, 300, 311, 355, 375, 539, 540, 566, 589, 602, 668], "q = (0, 0, 1)": [79, 91, 95, 102, 107, 116, 161, 192, 204, 216, 222, 229, 234, 268, 281, 283, 359, 376, 511, 549, 567, 595, 653, 682], "q = (1/2, 1/2, 0)": [79, 81, 95, 96, 102, 104, 162, 171, 196, 214, 223, 229, 251, 271, 294, 317, 355, 376, 547, 559, 604, 604, 608, 625]}, "dispersion_cm-1": {"(ζ, 0, 0)": {"ζ = 0": [0, 0, 0, 76, 99, 120, 145, 166, 182, 225, 234, 236, 268, 282, 306, 320, 353, 375, 528, 537, 551, 597, 632, 633], "ζ = 1/4*": [54, 61, 82, 88, 98, 127, 151, 168, 174, 213, 235, 238, 261, 267, 309, 314, 361, 370, 523, 540, 568, 589, 628, 636], "ζ = 1/2*": [84, 92, 95, 107, 118, 132, 164, 172, 177, 203, 229, 231, 259, 262, 298, 307, 356, 369, 524, 540, 577, 606, 615, 643], "ζ = 3/4*": [86, 92, 94, 111, 112, 119, 164, 177, 196, 211, 222, 232, 248, 271, 285, 293, 352, 372, 521, 552, 570, 586, 650, 662], "ζ = 1": [79, 91, 95, 102, 107, 116, 161, 192, 204, 216, 222, 229, 234, 268, 281, 283, 359, 376, 511, 549, 567, 595, 653, 682]}, "(0, ζ, 0)": {"ζ = 0": [0, 0, 0, 76, 98, 120, 145, 167, 179, 226, 234, 236, 267, 282, 306, 320, 353, 375, 528, 541, 548, 597, 609, 654], "ζ = 1/4*": [53, 63, 79, 89, 105, 119, 148, 158, 178, 216, 223, 238, 264, 281, 306, 316, 353, 376, 529, 547, 555, 589, 604, 658], "ζ = 1/2*": [85, 86, 98, 113, 114, 129, 157, 166, 182, 199, 215, 238, 255, 275, 297, 304, 355, 375, 536, 544, 565, 588, 601, 669], "ζ = 3/4*": [83, 96, 102, 102, 111, 116, 161, 191, 200, 202, 215, 233, 249, 270, 283, 289, 358, 375, 524, 555, 564, 580, 638, 679], "ζ = 1": [79, 91, 95, 102, 107, 116, 161, 192, 204, 216, 222, 229, 234, 268, 281, 283, 359, 376, 511, 549, 567, 595, 653, 682]}, "(0, 0, ζ)": {"ζ = 0": [0, 0, 0, 76, 98, 120, 145, 166, 179, 225, 235, 236, 267, 282, 306, 320, 355, 375, 537, 548, 566, 597, 609, 632], "ζ = 1/4*": [27, 35, 50, 78, 99, 119, 147, 164, 181, 225, 234, 235, 264, 279, 303, 316, 355, 376, 530, 550, 566, 597, 616, 641], "ζ = 1/2*": [55, 61, 86, 89, 101, 117, 155, 161, 188, 223, 232, 232, 255, 274, 295, 305, 356, 376, 519, 550, 566, 596, 633, 660], "ζ = 3/4*": [74, 79, 96, 100, 104, 116, 160, 177, 197, 220, 227, 230, 241, 270, 287, 289, 358, 376, 513, 549, 567, 595, 647, 676], "ζ = 1": [79, 91, 95, 102, 107, 116, 161, 192, 204, 216, 222, 229, 234, 268, 281, 283, 359, 376, 511, 549, 567, 595, 653, 682]}}, "density_of_states": {"bin_width_cm-1": 40, "percent_of_modes": [0, 4, 18, 5, 10, 13, 8, 8, 3, 5, 0, 0, 0, 8, 7, 6, 3, 0]}, "mean_frequency_cm-1": 297, "mean_frequency_by_element_cm-1": {"Cu": 134, "B": 543, "Se": 196, "S": 317}, "debye_temperature_of_the_mean_frequency_K": 570, "widest_gap_cm-1": 135, "branch_groups": [{"branches": 6, "range_cm-1": [0, 133], "kinetic_energy_percent": {"Cu": 69, "Se": 22}}, {"branches": 10, "range_cm-1": [145, 320], "kinetic_energy_percent": {"Se": 44, "S": 32, "Cu": 18}}, {"branches": 2, "range_cm-1": [351, 376], "kinetic_energy_percent": {"S": 86}}, {"branches": 6, "range_cm-1": [511, 682], "kinetic_energy_percent": {"B": 87, "S": 10}}], "zero_point_energy_meV_per_atom": 55.3, "vibrational_free_energy_meV_per_atom": {"50 K": 55, "100 K": 53, "200 K": 41, "298 K": 20, "600 K": -82, "1000 K": -273}, "vibrational_entropy_J_per_K_mol_atoms": {"50 K": 1.9, "100 K": 6.9, "200 K": 16.4, "298 K": 23.9, "600 K": 39.5, "1000 K": 51.8}, "isochoric_heat_capacity_J_per_K_mol_atoms": {"50 K": 4.3, "100 K": 10.3, "200 K": 17.1, "298 K": 20.4, "600 K": 23.6, "1000 K": 24.4}, "isochoric_specific_heat_at_298_K_J_per_g_K": 0.441, "mean_on_site_force_constant_N_per_m": {"Cu": 81, "B": 198, "Se": 215, "S": 216}, "rms_displacement_along_one_axis_at_298_K_Å": {"Cu": 0.101, "B": 0.079, "Se": 0.072, "S": 0.073}, "rms_displacement_along_one_axis_at_0_K_Å": {"Cu": 0.048, "B": 0.058, "Se": 0.037, "S": 0.045}, "rms_displacement_by_axis_at_298_K_Å": {"Cu": {"a": 0.107, "b": 0.094, "c": 0.103}, "B": {"a": 0.079, "b": 0.079, "c": 0.079}, "Se": {"a": 0.071, "b": 0.07, "c": 0.074}, "S": {"a": 0.071, "b": 0.073, "c": 0.075}}}, "structure": {"cell": {"a": 5.032, "b": 5.237, "c": 9.355}, "sites": [["Cu", "4c", 0, 0.25, 0.1079], ["B", "4c", 0, 0.25, 0.6181], ["Se", "4a", 0.2905, 0, 0.25], ["S", "4b", 0.25, 0.5593, 0]], "relaxed_in": "r²SCAN", "starting_structure": "a calculated one from the Open Quantum Materials Database"}, "ground_state": {"method": "r²SCAN", "program": "dft", "energy_above_hull_meV_per_atom": 37, "magnetic_order": "none"}, "notes_on_the_results": {"notes": ["The zone's boundary is listed only where a wave doubles the cell. The softest mode there has 51% of its kinetic energy on Cu and 39% on Se. Cu moves furthest."]}, "run_times": {"this_property": ["r²SCAN single point, 15 runs (8 atoms, 6×6×6 k-mesh): 17 to 30 s each on 4 vCPUs (AMD EPYC), summing to 6.8 min.", "r²SCAN single point, 44 runs (16 atoms, 108 k-points): 10 to 19 s each on 16 vCPUs (AMD EPYC), summing to 11 min.", "r²SCAN DFPT permittivity and Born charges with their ground state (8 atoms, 128 k-points, further k-points of its own for the field's response): 19 s on 16 vCPUs (AMD EPYC).", "phonopy, phonon spectrum and thermal properties from given force constants (8 atoms): 3 s on 4 vCPUs (AMD EPYC).", "phonopy, phonon density of states from given force constants (8 atoms): 2 s on 4 vCPUs (AMD EPYC).", "phonopy, phonon dispersion from given force constants (8 atoms): 1 s on 4 vCPUs (AMD EPYC).", "Together these used 3.5 vCPU-hours."]}}